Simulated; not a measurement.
{"formula": "C7H8O2S", "space_group": "P2_1/c", "property": "refractive index and optical absorption", "method": {"name": "r²SCAN+rVV10 by independent particles, moved to HSE06's gap, without excitons, local fields, phonons or spin–orbit coupling", "program": "dft", "known_error": "In our tests on three crystals of molecules or rare-gas atoms the refractive index was 6 to 9% too high, partly because their relaxed cells are denser than the measured ones."}, "notes": ["Local fields, which are strong in a molecule or a molecular ion, would lower the index most along its bonds, and can halve the birefringence, though they hardly changed a carbonate's.", "The onsets rest on HSE06's gap, which is too narrow in such crystals, and leave out excitons, which lower a real edge and so take back much of that error, or reverse it. In our two tests, that gap lay 0.3 and 0.4 eV above the measured edge of absorption.", "The remaining notes are on the crystal's structure and ground state.", "In a crystal of molecules, the gap in r²SCAN+rVV10 was typically 35 to 45% narrower than by G₀W₀ in our tests."], "values": {"refractive_index_at_long_wavelengths": 1.74, "electronic_permittivity": 3.03, "refractive_index_at_589_nm": 1.78, "refractive_index_at_589_nm_by_polarisation": {"at 20° from c": 1.69, "along b": 1.76, "at 41° from a": 1.87}, "birefringence_at_long_wavelengths": 0.16, "birefringence_at_589_nm": 0.178, "abbe_number": 28, "onset_of_direct_absorption_at_1_per_μm_eV": 5.21, "onset_above_band_gap_eV": 0.01, "onset_of_direct_absorption_at_10_per_μm_eV": 5.23, "direct_absorption_at_589_nm_per_μm": 0, "efficiency_of_an_ideal_solar_cell_0.5_μm_thick_by_direct_absorption_percent": 0.0}, "structure": {"cell": {"a": 7.989, "b": 8.964, "c": 10.316, "beta": 111.83}, "sites": [["C", "4e", 0.0305, 0.238, 0.1234], ["C", "4e", 0.291, 0.6344, 0.7587], ["C", "4e", 0.3089, 0.7489, 0.8543], ["C", "4e", 0.3822, 0.1838, 0.5196], ["C", "4e", 0.3981, 0.069, 0.614], ["C", "4e", 0.4388, 0.5441, 0.7756], ["C", "4e", 0.4706, 0.7255, 0.4654], ["H", "4e", 0.0783, 0.1697, 0.6965], ["H", "4e", 0.0345, 0.72, 0.9828], ["H", "4e", 0.1401, 0.1625, 0.1292], ["H", "4e", 0.1642, 0.6168, 0.6721], ["H", "4e", 0.2546, 0.2031, 0.4349], ["H", "4e", 0.2824, -0.0011, 0.6017], ["H", "4e", 0.427, 0.0451, 0.2017], ["H", "4e", 0.4816, 0.6348, 0.5373], ["O", "4e", 0.04, 0.599, 0.1815], ["O", "4e", 0.1842, 0.5066, 0.4249], ["S", "4e", 0.1234, 0.6317, 0.3296]], "relaxed_in": "r²SCAN+rVV10", "starting_structure": "a measured one from the Crystallography Open Database"}, "ground_state": {"method": "r²SCAN+rVV10", "program": "dft", "energy_above_hull_meV_per_atom": 194, "magnetic_order": "none"}, "notes_on_the_results": {"notes": ["Every transition is moved up by 0.76 eV, which makes the least direct gap 5.21 eV, as in HSE06. That is also its band gap, to within 0.02 eV.", "The transition across r²SCAN+rVV10's least direct gap, at Γ, is allowed: its Kane energy 2|p|²/m is 1.19 eV, as a mean over polarisations.", "The polarisations' onsets lie close together: their spread, from where one reaches 1 per μm to where all do, is 0.07 eV.", "Up to 12 eV, the mean ε₂, smoothed by 0.1 eV, has peaks of 7.1 at 5.8 eV, 4.1 at 6.3 eV, 2.5 at 10.3 eV and 2.6 at 11.1 eV.", "The remaining notes are on the crystal's structure and ground state.", "Its volume ends 8% smaller than in the measured structure from which it began. The calculation leaves out thermal and zero-point expansion."]}, "run_times": {"this_property": ["HSE06 single point with band energies (72 atoms, 12 k-points, bands at 7 k-points): 51 s on 32 vCPUs (Intel Xeon).", "r²SCAN+rVV10 single point with independent-particle optics (72 atoms, 24 k-points, 277 bands, k·p interpolation between the k-points): 44 s on 16 vCPUs (AMD EPYC).", "r²SCAN+rVV10 single point with independent-particle optics (72 atoms, 24 k-points, 1 k-point for the optics, 107 empty bands): 32 s on 16 vCPUs (AMD EPYC).", "Together these used 47 vCPU-minutes."]}}